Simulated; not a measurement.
{"formula": "ZrI4", "space_group": "C2/c", "property": "infrared spectrum", "method": {"name": "r²SCAN+rVV10, from the harmonic vibrations at Γ and the Born charges, with the response to a field in r²SCAN", "program": "dft", "known_error": "In our tests of r²SCAN on 200 measured infrared and Raman lines of 41 crystals, half of the frequencies were within 1.6% and nine in ten within 7%, soft ones worst, but no intensity was compared with a measurement."}, "notes": ["By symmetry, the optical modes are 15Ag + 15Bg, seen in Raman spectra alone; and 14Au + 13Bu, seen in infrared spectra alone.", "Only a few kinds of bond are examined in naming a mode's motion, so it may also stretch others.", "The lines are at their harmonic, transverse frequencies. Stability away from Γ wasn't calculated. Intensities are areas, averaged over directions and for a mole of the formula as it's written. A relative one has the largest as 100, and is null where symmetry forbids the line. Brackets give the direction of the field that is absorbed. Only the main shares of the kinetic energy are given.", "The values leave out spin–orbit coupling.", "The remaining notes are on the crystal's structure and ground state.", "The gap of a halide in r²SCAN+rVV10 is typically 25 to 35% too narrow, by our tests.", "With spin–orbit coupling a gap in r²SCAN+rVV10 is usually too narrow, so it needn't be nearer the real one than the gap without."], "caution": "The crystal's structure or ground state is in some doubt; see the notes after the results.", "values": {"infrared_active_lines": 27, "strongest_line_cm-1": 170, "its_intensity_km_per_mol": 254, "total_intensity_km_per_mol": 754, "highest_polar_longitudinal_frequency_cm-1": 243, "lines": [{"frequency_cm-1": 26, "symmetry": "Bg", "relative_intensity": null, "raman_active": true, "kinetic_energy": "I 95%"}, {"frequency_cm-1": 28, "symmetry": "Bu (⊥ b)", "relative_intensity": 0, "raman_active": false, "kinetic_energy": "I 95%"}, {"frequency_cm-1": 30, "symmetry": "Ag", "relative_intensity": null, "raman_active": true, "kinetic_energy": "I 99%"}, {"frequency_cm-1": 32, "symmetry": "Au (∥ b)", "relative_intensity": 0, "raman_active": false, "kinetic_energy": "I 100%"}, {"frequency_cm-1": 35, "symmetry": "Au (∥ b)", "relative_intensity": 0, "raman_active": false, "kinetic_energy": "I 89%"}, {"frequency_cm-1": 36, "symmetry": "Ag", "relative_intensity": null, "raman_active": true, "kinetic_energy": "I 89%"}, {"frequency_cm-1": 39, "symmetry": "Bg", "relative_intensity": null, "raman_active": true, "kinetic_energy": "I 93%"}, {"frequency_cm-1": 39, "symmetry": "Bu (⊥ b)", "relative_intensity": 0, "raman_active": false, "kinetic_energy": "I 95%"}, {"frequency_cm-1": 45, "symmetry": "Bg", "relative_intensity": null, "raman_active": true, "kinetic_energy": "I 98%"}, {"frequency_cm-1": 45, "symmetry": "Au (∥ b)", "relative_intensity": 0, "raman_active": false, "kinetic_energy": "I 98%"}, {"frequency_cm-1": 46, "symmetry": "Ag", "relative_intensity": null, "raman_active": true, "kinetic_energy": "I 98%"}, {"frequency_cm-1": 47, "symmetry": "Bg", "relative_intensity": null, "raman_active": true, "kinetic_energy": "I 93%"}, {"frequency_cm-1": 49, "symmetry": "Bu (⊥ b)", "relative_intensity": 0, "raman_active": false, "kinetic_energy": "I 97%"}, {"frequency_cm-1": 50, "symmetry": "Bg", "relative_intensity": null, "raman_active": true, "kinetic_energy": "I 92%"}, {"frequency_cm-1": 50, "symmetry": "Au (∥ b)", "relative_intensity": 0, "raman_active": false, "kinetic_energy": "I 94%"}, {"frequency_cm-1": 50, "symmetry": "Ag", "relative_intensity": null, "raman_active": true, "kinetic_energy": "I 95%"}, {"frequency_cm-1": 52, "symmetry": "Ag", "relative_intensity": null, "raman_active": true, "kinetic_energy": "I 94%"}, {"frequency_cm-1": 53, "symmetry": "Bu (⊥ b)", "relative_intensity": 2, "raman_active": false, "kinetic_energy": "I 89%"}, {"frequency_cm-1": 57, "symmetry": "Bg", "relative_intensity": null, "raman_active": true, "kinetic_energy": "I 87%"}, {"frequency_cm-1": 58, "symmetry": "Ag", "relative_intensity": null, "raman_active": true, "kinetic_energy": "I 70%, Zr 30%"}, {"frequency_cm-1": 59, "symmetry": "Bu (⊥ b)", "relative_intensity": 0, "raman_active": false, "kinetic_energy": "I 89%"}, {"frequency_cm-1": 60, "symmetry": "Au (∥ b)", "relative_intensity": 0, "raman_active": false, "kinetic_energy": "I 81%, Zr 19%"}, {"frequency_cm-1": 62, "symmetry": "Bg", "relative_intensity": null, "raman_active": true, "kinetic_energy": "I 83%, Zr 17%"}, {"frequency_cm-1": 71, "symmetry": "Au (∥ b)", "relative_intensity": 0, "raman_active": false, "kinetic_energy": "I 92%"}, {"frequency_cm-1": 71, "symmetry": "Bu (⊥ b)", "relative_intensity": 1, "raman_active": false, "kinetic_energy": "I 91%"}, {"frequency_cm-1": 72, "symmetry": "Bg", "relative_intensity": null, "raman_active": true, "kinetic_energy": "I 82%, Zr 18%"}, {"frequency_cm-1": 73, "symmetry": "Ag", "relative_intensity": null, "raman_active": true, "kinetic_energy": "I 95%"}, {"frequency_cm-1": 74, "symmetry": "Bu (⊥ b)", "relative_intensity": 6, "raman_active": false, "kinetic_energy": "I 92%"}, {"frequency_cm-1": 74, "symmetry": "Bg", "relative_intensity": null, "raman_active": true, "kinetic_energy": "I 89%"}, {"frequency_cm-1": 75, "symmetry": "Au (∥ b)", "relative_intensity": 0, "raman_active": false, "kinetic_energy": "I 82%, Zr 18%"}, {"frequency_cm-1": 77, "symmetry": "Au (∥ b)", "relative_intensity": 0, "raman_active": false, "kinetic_energy": "I 89%"}, {"frequency_cm-1": 78, "symmetry": "Ag", "relative_intensity": null, "raman_active": true, "kinetic_energy": "I 80%, Zr 20%"}, {"frequency_cm-1": 84, "symmetry": "Ag", "relative_intensity": null, "raman_active": true, "kinetic_energy": "I 76%, Zr 24%"}, {"frequency_cm-1": 94, "symmetry": "Bu (⊥ b)", "relative_intensity": 11, "raman_active": false, "kinetic_energy": "I 95%", "motion": "stretches Zr–I"}, {"frequency_cm-1": 98, "symmetry": "Ag", "relative_intensity": null, "raman_active": true, "kinetic_energy": "I 100%"}, {"frequency_cm-1": 98, "symmetry": "Bg", "relative_intensity": null, "raman_active": true, "kinetic_energy": "I 99%"}, {"frequency_cm-1": 99, "symmetry": "Au (∥ b)", "relative_intensity": 1, "raman_active": false, "kinetic_energy": "I 98%"}, {"frequency_cm-1": 106, "symmetry": "Ag", "relative_intensity": null, "raman_active": true, "kinetic_energy": "I 99%", "motion": "stretches Zr–I"}, {"frequency_cm-1": 110, "symmetry": "Au (∥ b)", "relative_intensity": 1, "raman_active": false, "kinetic_energy": "I 95%"}, {"frequency_cm-1": 111, "symmetry": "Bg", "relative_intensity": null, "raman_active": true, "kinetic_energy": "I 94%"}, {"frequency_cm-1": 111, "symmetry": "Bu (⊥ b)", "relative_intensity": 0, "raman_active": false, "kinetic_energy": "I 95%"}, {"frequency_cm-1": 132, "symmetry": "Ag", "relative_intensity": null, "raman_active": true, "kinetic_energy": "I 95%"}, {"frequency_cm-1": 134, "symmetry": "Bg", "relative_intensity": null, "raman_active": true, "kinetic_energy": "I 94%", "motion": "stretches Zr–I"}, {"frequency_cm-1": 134, "symmetry": "Au (∥ b)", "relative_intensity": 4, "raman_active": false, "kinetic_energy": "I 94%", "motion": "stretches Zr–I"}, {"frequency_cm-1": 138, "symmetry": "Bu (⊥ b)", "relative_intensity": 3, "raman_active": false, "kinetic_energy": "I 93%", "motion": "stretches Zr–I"}, {"frequency_cm-1": 170, "symmetry": "Bu (⊥ b)", "relative_intensity": 100, "raman_active": false, "kinetic_energy": "Zr 63%, I 37%", "motion": "stretches Zr–I"}, {"frequency_cm-1": 175, "symmetry": "Ag", "relative_intensity": null, "raman_active": true, "kinetic_energy": "Zr 59%, I 41%", "motion": "stretches Zr–I"}, {"frequency_cm-1": 182, "symmetry": "Bg", "relative_intensity": null, "raman_active": true, "kinetic_energy": "Zr 64%, I 36%", "motion": "stretches Zr–I"}, {"frequency_cm-1": 182, "symmetry": "Au (∥ b)", "relative_intensity": 19, "raman_active": false, "kinetic_energy": "Zr 64%, I 36%", "motion": "stretches Zr–I"}, {"frequency_cm-1": 204, "symmetry": "Bu (⊥ b)", "relative_intensity": 38, "raman_active": false, "kinetic_energy": "Zr 64%, I 36%", "motion": "stretches Zr–I"}, {"frequency_cm-1": 216, "symmetry": "Ag", "relative_intensity": null, "raman_active": true, "kinetic_energy": "Zr 62%, I 38%", "motion": "stretches Zr–I"}, {"frequency_cm-1": 217, "symmetry": "Bg", "relative_intensity": null, "raman_active": true, "kinetic_energy": "Zr 69%, I 31%", "motion": "stretches Zr–I"}, {"frequency_cm-1": 218, "symmetry": "Au (∥ b)", "relative_intensity": 62, "raman_active": false, "kinetic_energy": "Zr 67%, I 33%", "motion": "stretches Zr–I"}, {"frequency_cm-1": 218, "symmetry": "Bg", "relative_intensity": null, "raman_active": true, "kinetic_energy": "Zr 66%, I 34%", "motion": "stretches Zr–I"}, {"frequency_cm-1": 219, "symmetry": "Au (∥ b)", "relative_intensity": 5, "raman_active": false, "kinetic_energy": "Zr 67%, I 33%", "motion": "stretches Zr–I"}, {"frequency_cm-1": 220, "symmetry": "Ag", "relative_intensity": null, "raman_active": true, "kinetic_energy": "Zr 68%, I 32%", "motion": "stretches Zr–I"}, {"frequency_cm-1": 227, "symmetry": "Bu (⊥ b)", "relative_intensity": 41, "raman_active": false, "kinetic_energy": "Zr 72%, I 28%", "motion": "stretches Zr–I"}]}, "structure": {"cell": {"a": 11.826, "b": 11.837, "c": 12.982, "beta": 116.33}, "sites": [["Zr", "8f", 0.078, 0.1398, 0.1247], ["I", "8f", 0.0537, 0.3681, 0.1159], ["I", "8f", 0.0639, 0.117, 0.6207], ["I", "8f", 0.1754, 0.1172, 0.3705], ["I", "8f", 0.1882, 0.3756, 0.8652]], "relaxed_in": "r²SCAN+rVV10", "starting_structure": "a calculated one from the Materials Cloud three-dimensional crystals database, as copied in the data set Massive Atomic Diversity"}, "ground_state": {"method": "r²SCAN+rVV10", "program": "dft", "energy_above_hull_meV_per_atom": 0, "magnetic_order": "none"}, "notes_on_the_results": {"notes": ["The Born charges, as means over directions and each element's atoms, are 4.19 for Zr and −1.05 for I. A line's dipole needn't follow from the mean Born charges, since their principal values run from 3.47 to 5.21 for Zr and from −2.30 to −0.21 for I.", "The remaining notes are on the crystal's structure and ground state.", "The ground state's band edges weren't searched for again with spin–orbit coupling, so its gap with that may be too wide."]}, "run_times": {"this_property": ["r²SCAN+rVV10 finite-difference Γ-point phonons with their ground state (20 atoms, 24 k-points): 6.0 min on 16 vCPUs (Intel Xeon).", "r²SCAN DFPT permittivity and Born charges with their ground state (20 atoms, 24 k-points, further k-points of its own for the field's response): 55 s on 16 vCPUs (Intel Xeon).", "Together these used 1.8 vCPU-hours."]}}